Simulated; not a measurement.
{"material": "amorphous Er₀.₇Si₀.₃O₁.₆₅ on monolayer WS₂", "family": "amorphous insulators on monolayer channels", "design": {"channel": "WS2", "host": "Er", "guest": "Si", "share": 0.3, "nitrogen": 0}, "what": "one periodic stack of amorphous Er₀.₇Si₀.₃O₁.₆₅ and monolayer WS₂, with two interfaces", "formula": "Er30W12H8O75S24Si13", "method": "A stack is periodic, with one perfect trigonal prismatic sheet of 12 formula units between the two faces of a film of the insulator. The film was melted and quenched alone by the learned potential PET-MAD, with every mass set to 25 u, and four hydrogens on each face, which extra anions balance (two H₂O in an oxide). Restraints kept it within 21 Å, the anions apart, and each hydrogen on an anion near its face. That potential, with D3's dispersion, laid the sheet on the film and set the stack's height. Then r²SCAN+rVV10 relaxed its atoms for up to about eight steps at Γ, and r²SCAN at one other k-point lined up the sheet and the film's middle by the potentials at their atoms. The insulator's edges are medians over 6 cells of the glass alone, which PET-MAD quenched and r²SCAN relaxed. They are from PBE0 with 1/ε∞ of exact exchange, in one snapshot of PET-MAD's zero-point and 300 K vibrations. The sheet is cut from the 2H crystal, as r²SCAN+rVV10 relaxes that. Its edges are the free sheet's in HSE06, each moved as spin–orbit coupling moves r²SCAN's. The code is our DFT code, but for the crystal, the spin–orbit shifts and the glass's ε∞, which are VASP's.", "check_against_measurements": {"summary": "This method failed its check, against 20 barriers for holes by photoemission on MoS₂ and WS₂ of one or more layers. A change of insulator was 1.31 eV off (root mean square), where 0.5 was allowed and predicting no change gives 1.28. The values were 1.0 eV off, and the worst, one each of TiO₂ and ZnO, 2.5 eV. Three changes of channel on silica were 0.95 eV off, against 0.57. Six conduction edges by internal photoemission were from 0.4 eV too low to 1.4 eV too high. These figures are from before hydrogen was tethered to the anions in the melt. The channel's gap, which the barrier for electrons subtracts, is unchecked, as are the density, the permittivity and the bonds.", "properties": {}}, "known_limit": "Where our DFT code holds a lanthanide's 4f shell in the core, it uses pslibrary's PAW files with an added f projector. That projector was set by agreement with VASP, so a repeat in VASP isn't wholly independent.", "caveats": ["The barriers rest on the dipoles of the film's faces, which the potential and the assumed amount of hydrogen set, and the standard errors leave that out. The potential feels no long-range field, and nothing keeps a film unpolarised. So a stack's barriers are for the film's middle, between faces whose own can differ by 2 eV. An insulator that is grown on a sheet may meet it quite differently, and its screening of the sheet's gap isn't included.", "A stack has a gap if r²SCAN gives it over 0.3 eV at its one k-point. The others are averaged in, and the mean is unsound if they are the majority.", "The learned potential treated Er as Y. DFT has Er with its 4f shell in the core, so the edges leave out any 4f levels.", "By our own rule, a cell is partly crystallised if its cations' strongest Bragg peak is over half a perfect crystal's. Glassy ones have 0.15 to 0.4 of it, and some lie between.", "The hybrid's gaps of these glasses can miss those of real films by about 2 eV either way. Silica's is 9.9 eV against a measured 8.9 (Afanas'ev and Stesmans, 2000).", "The quick quench leaves defects in some films, such as molecules of water, or silicon with under four anions."], "this_stack": {"electron_barrier_ev": 2.62, "hole_barrier_ev": 1.772, "r2scan_gap_at_one_k_point_ev": 2.435}, "mean_of_all_stacks": {"electron_barrier_ev": 2.783, "hole_barrier_ev": 1.609, "percent_with_a_gap": 100.0}, "partly_crystallised": false, "strongest_bragg_peak_of_the_cations": 0.242, "closest_pair_across_without_hydrogen": {"atoms": "S–O", "angstrom": 3.05}, "hydrogens_on_no_anion": 0, "quench_ps": 13.8, "structure_from_learned_potential": {"lattice_angstrom": [[10.97, 0.0, 0.0], [-5.485, 9.5, 0.0], [0.0, 0.0, 25.487]], "sites_fractional": [["W", 0.1669, 0.6637, 0.0572], ["S", 0.8333, 0.3301, 0.9953], ["S", 0.8331, 0.3307, 0.1179], ["W", 0.3329, 0.9983, 0.0581], ["S", 0.0008, 0.6648, 0.9955], ["S", 0.0006, 0.6658, 0.117], ["W", 0.1656, 0.1639, 0.0581], ["S", 0.8339, 0.8321, 0.9958], ["S", 0.8339, 0.831, 0.1183], ["W", 0.3323, 0.4964, 0.0575], ["S", 0.9998, 0.1638, 0.9961], ["S", 0.9988, 0.1645, 0.119], ["W", 0.5007, 0.8314, 0.0577], ["S", 0.1664, 0.4973, 0.996], ["S", 0.1655, 0.4973, 0.1182], ["W", 0.5009, 0.3308, 0.0576], ["S", 0.1671, 0.9991, 0.9965], ["S", 0.1654, 0.9969, 0.1191], ["W", 0.6681, 0.6635, 0.0568], ["S", 0.3334, 0.3294, 0.9971], ["S", 0.3334, 0.3311, 0.1191], ["W", 0.8333, 0.9977, 0.0577], ["S", 0.4996, 0.6638, 0.9963], ["S", 0.501, 0.6633, 0.1174], ["W", 0.666, 0.1641, 0.057], ["S", 0.3348, 0.8315, 0.9973], ["S", 0.3328, 0.8304, 0.1188], ["W", 0.833, 0.4965, 0.0564], ["S", 0.4983, 0.1629, 0.9962], ["S", 0.5002, 0.1645, 0.1191], ["W", 0.0003, 0.8322, 0.0568], ["S", 0.6666, 0.4962, 0.9951], ["S", 0.6686, 0.498, 0.1183], ["W", 0.9993, 0.3302, 0.057], ["S", 0.6668, 0.9971, 0.9962], ["S", 0.6662, 0.9979, 0.119], ["O", 0.3711, 0.9583, 0.4387], ["Er", 0.8927, 0.417, 0.7103], ["Er", 0.3586, 0.8464, 0.3636], ["O", 0.0993, 0.2993, 0.436], ["O", 0.5836, 0.2174, 0.8717], ["O", 0.1982, 0.9886, 0.252], ["O", 0.965, 0.644, 0.7447], ["O", 0.3837, 0.8675, 0.5724], ["O", 0.1878, 0.934, 0.7897], ["O", 0.6545, 0.3386, 0.6815], ["Er", 0.6806, 0.3794, 0.464], ["O", 0.5935, 0.0534, 0.697], ["Er", 0.9619, 0.7332, 0.4915], ["O", 0.05, 0.1702, 0.2874], ["O", 0.3929, 0.5274, 0.628], ["Er", 0.0855, 0.7112, 0.8312], ["Er", 0.5359, 0.4069, 0.3306], ["O", 0.2893, 0.0121, 0.3442], ["O", 0.2779, 0.7249, 0.8034], ["Er", 0.3746, 0.0296, 0.845], ["Er", 0.3684, 0.8048, 0.4882], ["Er", 0.1728, 0.6932, 0.6014], ["O", 0.3714, 0.4994, 0.3049], ["O", 0.9756, 0.7153, 0.3309], ["Si", 0.3191, 0.5881, 0.2724], ["O", 0.5527, 0.8497, 0.3439], ["O", 0.9436, 0.4859, 0.6294], ["Er", 0.0622, 0.9531, 0.3182], ["O", 0.2198, 0.2976, 0.8005], ["Er", 0.3314, 0.137, 0.4206], ["Er", 0.5506, 0.5953, 0.6916], ["Er", 0.4156, 0.7957, 0.7339], ["O", 0.8849, 0.5567, 0.4185], ["Si", 0.0441, 0.129, 0.4383], ["O", 0.4373, 0.2331, 0.2768], ["O", 0.9055, 0.5005, 0.2206], ["Si", 0.2695, 0.4216, 0.5903], ["Si", 0.4891, 0.2604, 0.7022], ["O", 0.26, 0.6594, 0.4196], ["Er", 0.4939, 0.0702, 0.6116], ["O", 0.8038, 0.0087, 0.2286], ["O", 0.3649, 0.3306, 0.3827], ["Si", 0.8923, 0.247, 0.8068], ["Er", 0.1816, 0.3267, 0.3506], ["O", 0.0231, 0.3841, 0.7749], ["Er", 0.5965, 0.9296, 0.2646], ["O", 0.2104, 0.8649, 0.8931], ["Er", 0.9447, 0.2913, 0.5997], ["Er", 0.7508, 0.0855, 0.4972], ["O", 0.4461, 0.9922, 0.2751], ["O", 0.7557, 0.2449, 0.7722], ["O", 0.7906, 0.5408, 0.5233], ["O", 0.9226, 0.2373, 0.6823], ["O", 0.5851, 0.2795, 0.3892], ["O", 0.0126, 0.4172, 0.3561], ["O", 0.377, 0.1092, 0.6771], ["Er", 0.2006, 0.3225, 0.7096], ["Er", 0.7393, 0.4635, 0.602], ["O", 0.1689, 0.475, 0.2424], ["O", 0.2611, 0.1471, 0.8655], ["Er", 0.8321, 0.9998, 0.7089], ["Er", 0.0784, 0.0774, 0.5658], ["O", 0.1531, 0.2782, 0.6229], ["Si", 0.8636, 0.6664, 0.3798], ["O", 0.5184, 0.9888, 0.7938], ["Si", 0.3134, 0.3087, 0.8522], ["O", 0.0367, 0.7932, 0.6301], ["O", 0.4211, 0.3583, 0.7075], ["Er", 0.2274, 0.5143, 0.8175], ["Er", 0.7755, 0.2722, 0.3622], ["Si", 0.8816, 0.0675, 0.2841], ["O", 0.5142, 0.2128, 0.7634], ["O", 0.9136, 0.8069, 0.4161], ["O", 0.1228, 0.0792, 0.4803], ["O", 0.1209, 0.682, 0.5126], ["O", 0.7657, 0.4225, 0.3069], ["O", 0.9171, 0.9482, 0.6399], ["O", 0.7806, 0.1227, 0.3108], ["O", 0.6995, 0.6176, 0.3689], ["O", 0.2509, 0.3907, 0.8898], ["O", 0.4778, 0.4144, 0.848], ["Si", 0.5969, 0.1177, 0.7538], ["Si", 0.8948, 0.8018, 0.6151], ["O", 0.318, 0.3472, 0.545], ["O", 0.5236, 0.3088, 0.5901], ["O", 0.94, 0.1494, 0.5406], ["O", 0.8467, 0.9265, 0.32], ["Si", 0.3488, 0.0653, 0.2814], ["O", 0.8951, 0.8436, 0.7601], ["Er", 0.0624, 0.4842, 0.4416], ["O", 0.2683, 0.802, 0.6787], ["O", 0.8087, 0.2815, 0.4517], ["O", 0.8733, 0.0432, 0.435], ["O", 0.4616, 0.2575, 0.4908], ["O", 0.3418, 0.558, 0.7383], ["Er", 0.6574, 0.4128, 0.8253], ["O", 0.8475, 0.6351, 0.832], ["O", 0.1036, 0.0954, 0.7223], ["O", 0.8706, 0.2787, 0.8649], ["Er", 0.7117, 0.8447, 0.3952], ["O", 0.4456, 0.6995, 0.2317], ["O", 0.7097, 0.1902, 0.5718], ["O", 0.6879, 0.5598, 0.7521], ["O", 0.8931, 0.1034, 0.7917], ["Er", 0.1604, 0.9186, 0.7014], ["O", 0.7513, 0.6603, 0.6333], ["O", 0.1106, 0.105, 0.3836], ["O", 0.1729, 0.4871, 0.5701], ["O", 0.0794, 0.5368, 0.8724], ["O", 0.6209, 0.8114, 0.7104], ["Si", 0.3969, 0.2525, 0.5482], ["O", 0.5953, 0.8756, 0.4656], ["O", 0.2587, 0.6793, 0.3002], ["O", 0.2912, 0.0936, 0.5684], ["Er", 0.0194, 0.5576, 0.2911], ["Er", 0.0701, 0.0503, 0.803], ["Si", 0.8452, 0.679, 0.7693], ["O", 0.9172, 0.8422, 0.5527], ["H", 0.1497, 0.3833, 0.2309], ["H", 0.4632, 0.6658, 0.1986], ["H", 0.7699, 0.4211, 0.2683], ["H", 0.8978, 0.5492, 0.1908], ["H", 0.2188, 0.8279, 0.9264], ["H", 0.6664, 0.2083, 0.8792], ["H", 0.2832, 0.4134, 0.9257], ["H", 0.9971, 0.4402, 0.8779]]}, "structure_after_r2scan": {"lattice_angstrom": [[10.97, 0.0, 0.0], [-5.485, 9.5, 0.0], [0.0, 0.0, 25.487]], "sites_fractional": [["W", 0.161, 0.6286, 0.0548], ["S", 0.8274, 0.2954, 0.9934], ["S", 0.8281, 0.2964, 0.1166], ["W", 0.3269, 0.9628, 0.0556], ["S", 0.9947, 0.6299, 0.993], ["S", 0.9957, 0.631, 0.1154], ["W", 0.1606, 0.1293, 0.0556], ["S", 0.8279, 0.797, 0.9935], ["S", 0.8284, 0.7964, 0.117], ["W", 0.327, 0.4618, 0.0554], ["S", 0.9942, 0.1288, 0.9935], ["S", 0.9942, 0.1295, 0.1173], ["W", 0.4949, 0.7965, 0.0555], ["S", 0.1607, 0.4617, 0.9934], ["S", 0.1603, 0.4621, 0.1165], ["W", 0.4945, 0.2962, 0.0554], ["S", 0.1613, 0.9642, 0.9938], ["S", 0.1603, 0.9627, 0.1172], ["W", 0.6623, 0.6295, 0.0552], ["S", 0.3277, 0.2954, 0.994], ["S", 0.3276, 0.2958, 0.1172], ["W", 0.8277, 0.9631, 0.0556], ["S", 0.4947, 0.6292, 0.9941], ["S", 0.495, 0.629, 0.1167], ["W", 0.6605, 0.1293, 0.0553], ["S", 0.3285, 0.7959, 0.9945], ["S", 0.3271, 0.7955, 0.1169], ["W", 0.8279, 0.4628, 0.0547], ["S", 0.4931, 0.1287, 0.9939], ["S", 0.494, 0.1294, 0.1172], ["W", 0.9947, 0.7972, 0.0548], ["S", 0.6609, 0.4626, 0.9933], ["S", 0.6621, 0.4628, 0.1168], ["W", 0.9943, 0.2954, 0.055], ["S", 0.6611, 0.963, 0.9938], ["S", 0.6605, 0.9629, 0.1172], ["O", 0.3668, 0.975, 0.4408], ["Er", 0.8888, 0.419, 0.7054], ["Er", 0.3537, 0.8647, 0.3652], ["O", 0.0886, 0.3149, 0.4357], ["O", 0.6089, 0.2315, 0.8742], ["O", 0.194, 0.0111, 0.2575], ["O", 0.9766, 0.6362, 0.7445], ["O", 0.3633, 0.8885, 0.5671], ["O", 0.2107, 0.9496, 0.79], ["O", 0.6649, 0.3372, 0.6783], ["Er", 0.6762, 0.3692, 0.4725], ["O", 0.6139, 0.044, 0.7107], ["Er", 0.9497, 0.7298, 0.4932], ["O", 0.0397, 0.1899, 0.292], ["O", 0.3764, 0.5091, 0.6413], ["Er", 0.1062, 0.7332, 0.8295], ["Er", 0.5337, 0.4204, 0.3383], ["O", 0.2819, 0.0269, 0.349], ["O", 0.2618, 0.707, 0.7943], ["Er", 0.3863, 0.0607, 0.847], ["Er", 0.3574, 0.815, 0.4865], ["Er", 0.1691, 0.7075, 0.6026], ["O", 0.3522, 0.513, 0.3078], ["O", 0.9717, 0.7329, 0.3353], ["Si", 0.3043, 0.6047, 0.275], ["O", 0.5436, 0.8593, 0.3468], ["O", 0.9408, 0.5006, 0.6267], ["Er", 0.0568, 0.9668, 0.3228], ["O", 0.2179, 0.2997, 0.7968], ["Er", 0.325, 0.1532, 0.4235], ["Er", 0.5591, 0.594, 0.6974], ["Er", 0.4196, 0.7889, 0.735], ["O", 0.8711, 0.5617, 0.4203], ["Si", 0.0383, 0.1452, 0.4403], ["O", 0.4383, 0.2511, 0.284], ["O", 0.8923, 0.518, 0.2254], ["Si", 0.2622, 0.4336, 0.596], ["Si", 0.5049, 0.2559, 0.7023], ["O", 0.2485, 0.6785, 0.4177], ["Er", 0.4756, 0.0984, 0.5954], ["O", 0.7913, 0.0224, 0.2343], ["O", 0.3568, 0.3438, 0.3859], ["Si", 0.9232, 0.2531, 0.7954], ["Er", 0.1755, 0.3395, 0.3534], ["O", 0.0361, 0.3795, 0.7551], ["Er", 0.5865, 0.9413, 0.2699], ["O", 0.2521, 0.8754, 0.8897], ["Er", 0.9445, 0.3123, 0.5947], ["Er", 0.7436, 0.0961, 0.4938], ["O", 0.4395, 0.0066, 0.2812], ["O", 0.7716, 0.2552, 0.7797], ["O", 0.7787, 0.5456, 0.5239], ["O", 0.8778, 0.2309, 0.669], ["O", 0.581, 0.2955, 0.3954], ["O", 0.0047, 0.4352, 0.3555], ["O", 0.4009, 0.1064, 0.6742], ["Er", 0.2335, 0.3362, 0.708], ["Er", 0.7359, 0.472, 0.6018], ["O", 0.1552, 0.4947, 0.2434], ["O", 0.2439, 0.148, 0.8644], ["Er", 0.8013, 0.0106, 0.699], ["Er", 0.0612, 0.082, 0.5684], ["O", 0.1365, 0.2842, 0.6219], ["Si", 0.8545, 0.6782, 0.3831], ["O", 0.5208, 0.9915, 0.8053], ["Si", 0.3161, 0.3104, 0.8466], ["O", 0.0456, 0.8106, 0.6384], ["O", 0.439, 0.3552, 0.709], ["Er", 0.2015, 0.4989, 0.816], ["Er", 0.7702, 0.293, 0.3632], ["Si", 0.8718, 0.0819, 0.2894], ["O", 0.5299, 0.2117, 0.7638], ["O", 0.9053, 0.8151, 0.4216], ["O", 0.1212, 0.1076, 0.4845], ["O", 0.1093, 0.6802, 0.5113], ["O", 0.7599, 0.4464, 0.3122], ["O", 0.9073, 0.9549, 0.6394], ["O", 0.7673, 0.1327, 0.317], ["O", 0.6931, 0.6381, 0.37], ["O", 0.2996, 0.4296, 0.8827], ["O", 0.481, 0.3779, 0.839], ["Si", 0.6112, 0.1149, 0.7646], ["Si", 0.9016, 0.8109, 0.6204], ["O", 0.3213, 0.3853, 0.5457], ["O", 0.516, 0.3346, 0.5913], ["O", 0.9163, 0.1465, 0.5437], ["O", 0.844, 0.943, 0.3251], ["Si", 0.3446, 0.0833, 0.287], ["O", 0.9218, 0.8432, 0.7614], ["Er", 0.0529, 0.5006, 0.4383], ["O", 0.278, 0.7964, 0.6777], ["O", 0.8115, 0.2907, 0.4486], ["O", 0.8675, 0.0521, 0.437], ["O", 0.453, 0.2725, 0.4933], ["O", 0.3656, 0.559, 0.745], ["Er", 0.6766, 0.4136, 0.822], ["O", 0.8614, 0.6299, 0.8315], ["O", 0.147, 0.1083, 0.7174], ["O", 0.9691, 0.3014, 0.8535], ["Er", 0.7048, 0.8559, 0.3967], ["O", 0.4341, 0.7161, 0.2344], ["O", 0.694, 0.2262, 0.5558], ["O", 0.7029, 0.5605, 0.7513], ["O", 0.8989, 0.1012, 0.7761], ["Er", 0.1885, 0.9286, 0.7035], ["O", 0.7579, 0.6653, 0.6358], ["O", 0.107, 0.119, 0.3867], ["O", 0.1779, 0.5129, 0.5785], ["O", 0.1027, 0.5699, 0.8766], ["O", 0.6206, 0.8048, 0.7089], ["Si", 0.3895, 0.2833, 0.5491], ["O", 0.5849, 0.8892, 0.4654], ["O", 0.2483, 0.701, 0.3018], ["O", 0.2839, 0.125, 0.5712], ["Er", 0.0122, 0.5771, 0.2936], ["Er", 0.0764, 0.0537, 0.794], ["Si", 0.8622, 0.6772, 0.7689], ["O", 0.9322, 0.846, 0.557], ["H", 0.1313, 0.3977, 0.238], ["H", 0.4621, 0.6744, 0.2067], ["H", 0.7621, 0.4455, 0.2735], ["H", 0.8834, 0.4767, 0.1915], ["H", 0.2606, 0.81, 0.9128], ["H", 0.6775, 0.2037, 0.8821], ["H", 0.3745, 0.4828, 0.9073], ["H", 0.0347, 0.4732, 0.8862]]}, "definitions": "The barrier for holes is the channel's valence edge less the insulator's, and that for electrons is the insulator's conduction edge less the channel's. By our own rule, the glass's valence edge passes over one filled level for every 20 anions, which in oxides usually puts it 0.2 to 0.7 eV under the highest, and with nitrogen can put it further. Its conduction edge passes over up to as many empty levels that are spread over fewer than ten atoms.", "run_times": ["r²SCAN and HSE06 on the channel in our DFT code, 2 runs (3 to 12 atoms): 22 to 28 s each on 16 vCPUs (AMD EPYC, Intel Xeon).", "melt, quench and vibrations of the glass with PET-MAD, 6 runs (106 atoms): 1,964 to 2,140 s each on 4 vCPUs (AMD EPYC).", "r²SCAN relaxation of the glass in our DFT code, 6 runs (106 atoms): 131 to 493 s each on 16 vCPUs (AMD EPYC, Intel Xeon).", "levels of the glass in our DFT code, once with HSE06 and twice with dielectric-dependent PBE0, 6 runs (106 atoms): 230 to 406 s each on 16 vCPUs (AMD EPYC, Intel Xeon).", "melt and quench of the film with PET-MAD, 16 runs (126 atoms): 1,386 to 2,159 s each on 4 vCPUs (AMD EPYC).", "relaxation of the sheet on the film with PET-MAD and D3, 16 runs (162 atoms): 389 to 537 s each on 4 vCPUs (AMD EPYC).", "r²SCAN+rVV10 relaxation of the stack in our DFT code, 16 runs (162 atoms): 60 to 355 s each on 16 vCPUs (AMD EPYC, Intel Xeon)."]}